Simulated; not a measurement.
{"series": "The ions of VCl₄₋ₙ(SMe)ₙ, in the gas", "what_changes": "the number of Cl ligands that SMe replaces, n", "about": "These values are gathered from the members' own records, and the series may have further members that aren't given here. A pair of members is compared in the methods that have both. The methods disagree on it if two put it in opposite orders, each by more than any stated margin, and it's otherwise too close to tell if one is within that margin. Signs are counted likewise. A percentage is null where the mean size is within the margin. Agreement between methods doesn't show that they're right.", "quantities": [{"quantity": "the vertical ionisation energy, in eV", "methods_and_checks": ["Single points in PySCF, in a triple-zeta basis with diffuse functions (quadruple zeta for CCSD(T)), on ωB97X-D3(BJ) structures, with a shared spin–orbit shift and, unless the value is vertical, zero-point energy. A member may never have been made. The check that follows covers only the members that are marked as within it. On 24 measured vertical ionisation energies of transition metals' compounds (d⁰ and d¹⁰ halides and oxides, metallocenes and two carbonyls), ωB97M-V is off by a mean of 0.22 eV (2.3%), which passes the limit of 5% that was set beforehand, as do its trends."], "members": [{"member": "VCl4", "note": "ωB97M-V is 0.75 eV from CCSD(T) for this value, so the main value is unsure. CCSD(T) is unsure, since its triples move it by 1.27 eV for this value.", "ωB97M-V": 9.72, "PBE0-D3(BJ)": 9.44, "r²SCAN-D4": 8.86, "B2GP-PLYP-D3(BJ)": 8.36, "CCSD(T)": 8.97}, {"member": "VCl3(SMe)", "note": "ωB97M-V is 0.66 eV from CCSD(T) for this value, so the main value is unsure. CCSD(T) is unsure, since its triples move it by 1.05 eV for this value.", "ωB97M-V": 9.13, "PBE0-D3(BJ)": 8.88, "r²SCAN-D4": 8.37, "B2GP-PLYP-D3(BJ)": 7.87, "CCSD(T)": 8.47}, {"member": "V(SMe)4", "note": "The double hybrid lies 0.60 eV outside the other functionals' range for this value. Either side may be wrong, as where one determinant describes a species badly.", "ωB97M-V": 8.03, "PBE0-D3(BJ)": 7.81, "r²SCAN-D4": 7.43, "B2GP-PLYP-D3(BJ)": 6.83}], "agreement": {"margin": 0.05, "all methods": {"on_each_member's_sign": {"agree": 3, "disagree": 0}, "on_each_pair's_order": {"agree": 3, "disagree": 0}}, "PBE0-D3(BJ) against ωB97M-V": {"on_each_member's_sign": {"agree": 3, "disagree": 0}, "on_each_pair's_order": {"agree": 3, "disagree": 0}, "mean_difference": -0.25, "mean_absolute_difference_as_percent_of_the_mean_size": 2.8, "mean_absolute_difference_in_changes_between_members_as_percent_of_their_mean_size": 3.6}, "r²SCAN-D4 against ωB97M-V": {"on_each_member's_sign": {"agree": 3, "disagree": 0}, "on_each_pair's_order": {"agree": 3, "disagree": 0}, "mean_difference": -0.74, "mean_absolute_difference_as_percent_of_the_mean_size": 8.3, "mean_absolute_difference_in_changes_between_members_as_percent_of_their_mean_size": 15.4}, "B2GP-PLYP-D3(BJ) against ωB97M-V": {"on_each_member's_sign": {"agree": 3, "disagree": 0}, "on_each_pair's_order": {"agree": 3, "disagree": 0}, "mean_difference": -1.27, "mean_absolute_difference_as_percent_of_the_mean_size": 14.2, "mean_absolute_difference_in_changes_between_members_as_percent_of_their_mean_size": 9.5}, "CCSD(T) against ωB97M-V": {"on_each_member's_sign": {"agree": 2, "disagree": 0}, "on_each_pair's_order": {"agree": 1, "disagree": 0}, "mean_difference": -0.705, "mean_absolute_difference_as_percent_of_the_mean_size": 7.5, "mean_absolute_difference_in_changes_between_members_as_percent_of_their_mean_size": 15.3}}}, {"quantity": "the adiabatic ionisation energy, in eV", "methods_and_checks": ["Single points in PySCF, in a triple-zeta basis with diffuse functions (quadruple zeta for CCSD(T)), on ωB97X-D3(BJ) structures, with a shared spin–orbit shift and, unless the value is vertical, zero-point energy. A member may never have been made. Each ion has the lowest form that any start reached. Other isomers weren't searched for, and may lie lower. The check that follows covers only the members that are marked as within it. On 23 measured adiabatic ionisation energies of transition metals' compounds (small oxides, carbonyls, Cp compounds and three monofluorides), ωB97M-V is off by a mean of 0.22 eV (2.9%), which passes the limit of 5% that was set beforehand, as do its trends."], "members": [{"member": "VCl4", "note": "ωB97M-V is 0.60 eV from CCSD(T) for this value, so the main value is unsure. CCSD(T) is unsure, since its triples move it by 1.00 eV for this value.", "ωB97M-V": 9.51, "PBE0-D3(BJ)": 9.27, "r²SCAN-D4": 8.8, "B2GP-PLYP-D3(BJ)": 8.42, "CCSD(T)": 8.9}, {"member": "VCl3(SMe)", "note": "ωB97M-V is 0.53 eV from CCSD(T) for this value, so the main value is unsure. CCSD(T) is unsure, since its triples move it by 0.87 eV for this value.", "ωB97M-V": 8.94, "PBE0-D3(BJ)": 8.73, "r²SCAN-D4": 8.3, "B2GP-PLYP-D3(BJ)": 7.88, "CCSD(T)": 8.41}, {"member": "V(SMe)4", "note": "The double hybrid lies 0.66 eV outside the other functionals' range for this value. Either side may be wrong, as where one determinant describes a species badly.", "ωB97M-V": 7.6, "PBE0-D3(BJ)": 7.4, "r²SCAN-D4": 7.07, "B2GP-PLYP-D3(BJ)": 6.41}], "agreement": {"margin": 0.05, "all methods": {"on_each_member's_sign": {"agree": 3, "disagree": 0}, "on_each_pair's_order": {"agree": 3, "disagree": 0}}, "PBE0-D3(BJ) against ωB97M-V": {"on_each_member's_sign": {"agree": 3, "disagree": 0}, "on_each_pair's_order": {"agree": 3, "disagree": 0}, "mean_difference": -0.217, "mean_absolute_difference_as_percent_of_the_mean_size": 2.5, "mean_absolute_difference_in_changes_between_members_as_percent_of_their_mean_size": 2.1}, "r²SCAN-D4 against ωB97M-V": {"on_each_member's_sign": {"agree": 3, "disagree": 0}, "on_each_pair's_order": {"agree": 3, "disagree": 0}, "mean_difference": -0.627, "mean_absolute_difference_as_percent_of_the_mean_size": 7.2, "mean_absolute_difference_in_changes_between_members_as_percent_of_their_mean_size": 9.4}, "B2GP-PLYP-D3(BJ) against ωB97M-V": {"on_each_member's_sign": {"agree": 3, "disagree": 0}, "on_each_pair's_order": {"agree": 3, "disagree": 0}, "mean_difference": -1.11, "mean_absolute_difference_as_percent_of_the_mean_size": 12.8, "mean_absolute_difference_in_changes_between_members_as_percent_of_their_mean_size": 6.8}, "CCSD(T) against ωB97M-V": {"on_each_member's_sign": {"agree": 2, "disagree": 0}, "on_each_pair's_order": {"agree": 1, "disagree": 0}, "mean_difference": -0.57, "mean_absolute_difference_as_percent_of_the_mean_size": 6.2, "mean_absolute_difference_in_changes_between_members_as_percent_of_their_mean_size": 14.0}}}, {"quantity": "the adiabatic electron affinity, in eV", "methods_and_checks": ["Single points in PySCF, in a triple-zeta basis with diffuse functions (quadruple zeta for CCSD(T)), on ωB97X-D3(BJ) structures, with a shared spin–orbit shift and, unless the value is vertical, zero-point energy. A member may never have been made. Each ion has the lowest form that any start reached. Other isomers weren't searched for, and may lie lower. The check that follows covers only the members that are marked as within it. On 36 measured adiabatic electron affinities of transition metals' compounds (mostly oxides and carbonyls, with only two halides), ωB97M-V is off by a mean of 0.20 eV (9.8%), which passes the limit of 12% that was set beforehand, as do its trends."], "members": [{"member": "VCl4", "note": "ωB97M-V is 0.41 eV from CCSD(T) for this value, so the main value is unsure. CCSD(T) is unsure, since its triples move it by 0.87 eV for this value.", "ωB97M-V": 4.28, "PBE0-D3(BJ)": 3.98, "r²SCAN-D4": 3.58, "B2GP-PLYP-D3(BJ)": 3.73, "CCSD(T)": 3.87}, {"member": "VCl3(SMe)", "note": "ωB97M-V is 0.50 eV from CCSD(T) for this value, so the main value is unsure. CCSD(T) is unsure, since its triples move it by 0.89 eV for this value.", "ωB97M-V": 3.7, "PBE0-D3(BJ)": 3.39, "r²SCAN-D4": 3.0, "B2GP-PLYP-D3(BJ)": 3.02, "CCSD(T)": 3.2}, {"member": "V(SMe)4", "note": "ωB97M-V lies 0.34 eV outside the other functionals' range for this value, so the main value is unsure. In smaller compounds of transition metals where it did so, CCSD(T) usually lay towards the others.", "ωB97M-V": 2.6, "PBE0-D3(BJ)": 2.25, "r²SCAN-D4": 1.89, "B2GP-PLYP-D3(BJ)": 1.72}], "agreement": {"margin": 0.05, "all methods": {"on_each_member's_sign": {"agree": 3, "disagree": 0}, "on_each_pair's_order": {"agree": 3, "disagree": 0}}, "PBE0-D3(BJ) against ωB97M-V": {"on_each_member's_sign": {"agree": 3, "disagree": 0}, "on_each_pair's_order": {"agree": 3, "disagree": 0}, "mean_difference": -0.32, "mean_absolute_difference_as_percent_of_the_mean_size": 9.1, "mean_absolute_difference_in_changes_between_members_as_percent_of_their_mean_size": 3.0}, "r²SCAN-D4 against ωB97M-V": {"on_each_member's_sign": {"agree": 3, "disagree": 0}, "on_each_pair's_order": {"agree": 3, "disagree": 0}, "mean_difference": -0.703, "mean_absolute_difference_as_percent_of_the_mean_size": 19.9, "mean_absolute_difference_in_changes_between_members_as_percent_of_their_mean_size": 0.6}, "B2GP-PLYP-D3(BJ) against ωB97M-V": {"on_each_member's_sign": {"agree": 3, "disagree": 0}, "on_each_pair's_order": {"agree": 3, "disagree": 0}, "mean_difference": -0.703, "mean_absolute_difference_as_percent_of_the_mean_size": 19.9, "mean_absolute_difference_in_changes_between_members_as_percent_of_their_mean_size": 19.6}, "CCSD(T) against ωB97M-V": {"on_each_member's_sign": {"agree": 2, "disagree": 0}, "on_each_pair's_order": {"agree": 1, "disagree": 0}, "mean_difference": -0.455, "mean_absolute_difference_as_percent_of_the_mean_size": 11.4, "mean_absolute_difference_in_changes_between_members_as_percent_of_their_mean_size": 15.5}}}, {"quantity": "the peak of the total cross section for ionisation by electrons, in Å²", "methods_and_checks": ["The binary-encounter-Bethe (BEB) model, on PySCF's Hartree–Fock orbitals with its threshold moved to DFT's ionisation energy, or on G₀W₀'s levels from ωB97X-D3(BJ). Both have core potentials beyond Ne. On 1 measured peak cross section of a transition metal's compound, BEB on Hartree–Fock's levels is off by 0.30 Å² (2.0%), but that is too few to judge."], "members": [{"member": "VCl4", "BEB on Hartree–Fock's levels": 14.3, "BEB on G₀W₀'s levels": 16.6}, {"member": "VCl3(SMe)", "note": "Hartree–Fock's electronic state is only partly like DFT's, so the sum on its levels is rougher than usual.", "BEB on Hartree–Fock's levels": 17.9, "BEB on G₀W₀'s levels": 20.5}, {"member": "V(SMe)4", "BEB on Hartree–Fock's levels": 29.3, "BEB on G₀W₀'s levels": 33.7}], "agreement": {"BEB on G₀W₀'s levels against BEB on Hartree–Fock's levels": {"on_each_member's_sign": {"agree": 3, "disagree": 0}, "on_each_pair's_order": {"agree": 3, "disagree": 0}, "mean_difference": 3.1, "mean_absolute_difference_as_percent_of_the_mean_size": 15.1, "mean_absolute_difference_in_changes_between_members_as_percent_of_their_mean_size": 14.0}}}, {"quantity": "the mean static electronic polarisability, in Å³", "methods_and_checks": ["ωB97M-V without its VV10 term, in PySCF, with all electrons in x2c-TZVPPall and diffuse functions. The polarisability is the electronic part alone, from the dipole in small static fields. The check that follows covers only the members that are marked as within it. On 16 measured polarisabilities (of hydrides, halides, three metallocenes and OsO4), ωB97M-V is off by a mean of 0.31 Å³ (3.6%), which passes the limit of 6% that was set beforehand, as do its trends."], "members": [{"member": "VCl4", "ωB97M-V": 14.3}, {"member": "VCl3(SMe)", "ωB97M-V": 17.4}, {"member": "V(SMe)4", "ωB97M-V": 27.3}]}]}